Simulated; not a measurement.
{"formula": "V12Fe3Co", "space_group": "Pmmm", "property": "magnetic ground state among collinear orders", "method": {"name": "r²SCAN", "program": "dft", "known_error": "On metals of V to Ni other than oxides and halides in our tests, it told rightly whether a magnet has a net moment or is an antiferromagnet in 82 of 96, made strong magnets' net moments 14% too large on average, and gave moments to 13 of 22 that have no magnetic order. Its competing phases and elements may have used any of our builds. Put on one zero, their energies agreed within 0.13 meV per atom in nine of ten, but about one magnetic run in fifty ended in another state."}, "notes": ["The moments are spins alone, and a site's is that within a sphere whose radius is about 0.4 of its atom's shortest bond.", "A label such as V1 counts that element's sites, in the structure's order.", "r²SCAN puts the magnetic metals Cr, Fe and Co too low in energy beside many of their compounds, so one that has been made can seem unstable, most of all where that element is among its competing phases.", "Plain r²SCAN's moments in the antiferromagnetic metals that we tested were about right where the measured ones are large, but 1 to 2 μB too high where those are about 2 μB or less. Plain r²SCAN also gives moments, small or large, to many metals that have no magnetic order."], "caution": "Some of these results are doubtful; see the notes after them.", "structure": {"cell": {"a": 4.632, "b": 4.632, "c": 9.268}, "sites": [["V", "2i", 0.25, 0, 0], ["V", "2j", 0.2498, 0, 0.5], ["V", "2r", 0, 0.5, 0.126], ["V", "2r", 0, 0.5, 0.3757], ["V", "4v", 0.5, 0.2494, 0.2505], ["Fe", "1f", 0.5, 0.5, 0], ["Fe", "2q", 0, 0, 0.2509], ["Co", "1h", 0.5, 0.5, 0.5]], "relaxed_in": "r²SCAN", "starting_structure": "a guess, made by putting other elements into another crystal's structure, and relaxing or resizing it with learned potentials"}, "values": {"magnetic_order": "antiferromagnetic", "kind_of_order_is_decided_in_this_method": true, "net_moment_μB_per_formula_unit": 0.0, "site_moments_μB": {"V1": [0.29, -0.29], "V3": [0.28, -0.28], "V4": [0.13, -0.13], "V5": [0.23, -0.23], "Fe1": [1.59, -1.59], "Fe2": [1.38, -1.38]}, "list_of_orders": [{"order": "the ground state's order (spins opposed in 1/6 of the Fe2–Fe2 pairs at 4.63 Å)", "energy_meV_per_magnetic_atom": -5.2}, {"order": "parallel spins on Fe1 and Fe2 with V1 and V3 opposed", "energy_meV_per_magnetic_atom": 0}, {"order": "no moments", "energy_meV_per_magnetic_atom": 25}]}, "ground_state": {"method": "r²SCAN", "program": "dft", "energy_above_hull_meV_per_atom": 10}, "notes_on_the_results": {"notes": ["By their coarse meshes of k-points, the list's energies can be several meV off.", "Spins are parallel out to 4.02 Å, and opposed in 1/5 of the Fe2–Fe2 pairs at 4.63 Å and in none of the Fe1–Fe1 pairs at 4.63 Å. The spins form (001) layers 2.3 to 4.6 Å apart, three up and three down.", "This is the lowest state found from 23 collinear starts. The list's distances and energies, per Fe, are from rougher runs with fewer k-points, on the structure relaxed from parallel spins. With the two compared states relaxed and with the full k-points, this state lies 5.9 meV per Fe below the state whose large Fe spins are parallel."]}}